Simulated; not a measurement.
{"formula": "Zr5Sn4", "space_group": "P6_3/mcm", "property": "vacancy", "of": {"defect": "Sn vacancy", "site": ["Sn", "2b", 0, 0, 0], "charge": 0}, "method": {"name": "r²SCAN supercell, relaxed in a fixed cell", "program": "dft", "known_error": "In 25 pure metals the vacancy's energy was 0.3 eV from the measured one on average and up to 1.1 eV off; no alloy or metallic compound was checked, and of magnetic compounds only two oxides, whose O vacancies were 0.3 and 0.9 eV too high."}, "notes": ["It is in a supercell of 54 atoms that repeats every 10.6 Å.", "In the compound the chemical potential of Sn is at most its element's, and wherever it is lower, the vacancy costs less by as much.", "An element's sites are numbered in the order in which the structure lists them.", "The values leave out spin–orbit coupling."], "caution": "The crystal's structure or ground state is in some doubt; see the notes after the results.", "structure": {"cell": {"a": 8.825, "c": 5.957}, "sites": [["Zr", "4d", "1/3", "2/3", 0], ["Zr", "6g", 0.2796, 0, 0.25], ["Sn", "2b", 0, 0, 0], ["Sn", "6g", 0.6126, 0, 0.25]], "relaxed_in": "r²SCAN", "starting_structure": "a calculated one from the Materials Project"}, "values": {"formation_energy_with_its_atom_put_in_its_element_eV": 0.88, "the_same_with_no_atom_moved_eV": 1.16, "element_as": "grey Sn (space group Fd-3m)", "change_of_net_moment_muB": 0.0}, "ground_state": {"method": "r²SCAN", "program": "dft", "energy_above_hull_meV_per_atom": 0, "magnetic_order": "none"}, "notes_on_the_results": {"notes": ["Of the sites that DFT relaxed, the cheapest is Sn1.", "Relaxing moves the nearest atoms: 6 Zr by 0.12 Å inwards; 2 Sn by 0.04 Å inwards.", "A learned potential (PET-OMat) gave DFT its first guess, and found no other low minimum by pushing the atoms around this vacancy. A further site was relaxed only with that potential, which puts Sn2 higher, though it can misrank them.", "The remaining notes are on the crystal's structure and ground state.", "Learned potentials relaxed some other structures of this formula and put them higher, and DFT didn't calculate them, so one may still be lower."]}, "run_times": {"this_property": ["The learned potential PET-OMat, relaxations of a supercell with a vacancy (53 atoms, 2 defect positions): 25 s on 16 vCPUs (AMD EPYC).", "r²SCAN relaxation in a fixed cell, 2 runs (3×3×3 k-mesh, 4 steps): 30 s (53 atoms) and 30 s (54 atoms) on 16 vCPUs (AMD EPYC).", "r²SCAN single point, 5 runs: from 17 s (53 atoms, 3×3×3 k-mesh) to 57 s (53 atoms, 128 k-points) on 16 vCPUs (AMD EPYC), summing to 3.0 min.", "r²SCAN single point (18 atoms, 81 k-points): 19 s on 4 vCPUs (AMD EPYC).", "Together these used 71 vCPU-minutes.", "Its runs, timed or not, include those on the perfect crystal, but not any shared ones behind its element's energy."]}}